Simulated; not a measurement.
{"formula": "LaNi4Ge2", "space_group": "I4/mcm", "property": "electric field gradients and quadrupole couplings", "method": {"name": "r²SCAN", "program": "our DFT code", "known_error": "In our tests on 74 crystals, 83 quadrupole couplings of various elements lay typically 10% from the measured ones, and within 25% four times in five, though small ones can be far off."}, "notes": ["The gradients are for atoms at rest. Vzz is the tensor's principal value of largest size. A coupling is the size of eQVzz/h, for the isotope's tabulated quadrupole moment Q (Stone, IAEA, INDC(NDS)-0833, 2021).", "The gradient at Ni is less sure than the known error says. In our repeats of gradients over 0.3 × 10²¹ V/m² that passed our other checks, our DFT code's and VASP's sizes differed by over a quarter at 17 of 48 sites of Ni and 12 of 44 of Ir, against 4% of all others."], "caution": "Some of these results are doubtful; see the notes after them.", "structure": {"cell": {"a": 7.421, "c": 7.443}, "sites": [["La", "4a", 0, 0, 0.25], ["Ni", "16l", 0.1392, 0.6392, 0.1601], ["Ge", "8h", 0.3426, 0.8426, 0]], "relaxed_in": "r²SCAN", "starting_structure": "a guess, made by putting other elements into another crystal's structure, and relaxing or resizing it with learned potentials"}, "values": {"sites": {"La": {"Vzz_1e21_V_per_m2": 19.9, "asymmetry": 0.0, "Vzz_axis": "along c", "isotope": "139La", "quadrupole_coupling_size_MHz": 99.3, "highest_NQR_line_MHz": 21.3}, "Ni": {"Vzz_1e21_V_per_m2": -2.53, "asymmetry": 0.33, "isotope": "61Ni", "quadrupole_coupling_size_MHz": 9.9, "highest_NQR_line_MHz": 5.04}, "Ge": {"Vzz_1e21_V_per_m2": 4.27, "asymmetry": 0.44, "isotope": "73Ge", "quadrupole_coupling_size_MHz": 20.2, "highest_NQR_line_MHz": 3.32}}}, "ground_state": {"method": "r²SCAN", "program": "our DFT code", "energy_above_hull_meV_per_atom": 49, "magnetic_order": "none"}, "notes_on_the_results": {"notes": ["At Ni and Ge, a coarser mesh of k-points may change the gradient by up to a quarter, or by 0.04 × 10²¹ V/m² where it is small."]}, "run_times": {"this_property": ["Our DFT code, r²SCAN single point with electric field gradients (14 atoms, 864 k-points): 13 s on 16 vCPUs (Intel Xeon).", "Our DFT code, r²SCAN single point with electric field gradients (14 atoms, 8×8×8 k-mesh): 37 s on 4 vCPUs (Intel Xeon).", "Together these used 5.9 vCPU-minutes."]}}